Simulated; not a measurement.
{"material": "amorphous SiO₂/largely crystalline HfO₂ with an oxide layer of 75% Gd and 25% V", "family": "dipole layers between amorphous silica and largely crystalline hafnia", "design": {"dopant": "V", "codopant": "Gd", "share": 75}, "added_cations_1e14_per_cm2": {"Gd": 5.44, "V": 1.81}, "method": "Learned potentials made this structure. NEP89 quenched the two films, and PET-MAD relaxed them, and then, with every mass set to 25 u, melted the middle of the stack at 5000 K, held it at 3200 K for 4.5 ps, cooled it to 1400 K in 9 ps and then to 100 K, and relaxed it. r²SCAN in VASP at 420 eV (PAW, Γ point, dipole correction) then relaxed it for up to 12 steps, towards 0.12 eV/Å. Atoms tagged 0 stayed where the potentials put them, and those tagged 2 moved as one body. A threshold shift is the vacuum step of a blank, which is the same stack with a layer of HfO₂, less this stack's. The learned potential is poor for open 4f shells, so it melted Y in place of Gd, and only the DFT relaxation tells the two apart. There Gd is trivalent, with its 4f electrons held in the core, so their levels are left out of the gap. Our DFT code has no PAW file of Eu, Gd or Yb with 4f in the core, so VASP calculated these cells. The undoped ones are our DFT code's.", "check_against_measurements": "This method missed its check: for six elements, differences between mean shifts were 0.32 V off, where 0.25 was allowed and predicting no change gives 0.44. That supports a large change's direction, and not its size. The other quantities are unchecked. Measured with Gd alone, in other stacks: about −0.35 V from a cap of unknown dose, though +0.11 V without the gate's silicon overlayer (Caraveo-Frescas et al., Applied Physics Letters, 2012). No measured shift was compared for V.", "limits": "There is no silicon channel, gate metal or fixed charge, and the layer was put at the interface by hand. The potentials have no explicit long-range electrostatics. PET-MAD's energies favour large dipoles more than r²SCAN's do, so it probably exaggerates differences between layers. The slab's free faces can set its gap. The melt's height is fixed by an assumed volume for each oxide, which the added thickness mostly repeats.", "note": "This is one small glass. Its step scatters from glass to glass by 0.6 to 1.2 V, depending on the layer, so only the mean of many is a prediction. A state's shares are of its weight inside VASP's PAW spheres, and another division would give other shares.", "zero_of_the_shifts": "The blank only adds HfO₂ to HfO₂, which should shift nothing, yet its vacuum step lies 0.26 ± 0.05 V from that of the stack with no layer, for an unknown cause. So the zero of these shifts is unsure by about that much, and those from the blank were mostly more negative than the measured ones.", "threshold_shift_of_all_cells_V": {"mean": -0.349, "standard_error": 0.066, "cells": 128, "mean_from_the_stack_with_no_layer": -0.084}, "r2SCAN": {"vacuum_step_hafnia_less_silica_eV": -0.853, "slab_gap_eV": 2.403, "highest_filled_state_shares": {"O": 0.98, "Si": 0.01, "Hf": 0.0, "Gd": 0.01, "V": 0.0}, "lowest_empty_state_shares": {"O": 0.13, "Si": 0.01, "Hf": 0.01, "Gd": 0.02, "V": 0.82}, "threshold_shift_V": 0.399, "largest_force_left_eV_per_angstrom": 0.325, "dopants": {"Gd": {"effective_coordination_number": 5.58, "oxygen_bond_angstrom": 2.299, "share_of_its_oxygens_on_Si": 0.35, "share_of_its_oxygens_on_Hf": 0.46}, "V": {"effective_coordination_number": 4.06, "oxygen_bond_angstrom": 1.744, "share_of_its_oxygens_on_Si": 0.33, "share_of_its_oxygens_on_Hf": 0.22}}, "Si_O_Si_bridges": 44, "oxygens_on_one_Si": 9, "O_O_bonds": 0}, "structure_from_the_learned_potentials": {"cell_angstrom": [10.5, 10.5, 30.0], "elements": "O O Si Si Si O O O Si O O Si O O Si O Si O Si Si O O O O O Si O Si O O O O Si O Si Si O O Si O O O O Si O O O O O O Si O O Si O O O O O O Si O Si O Si Si O O O Si Si O O O O O O O Hf O O Hf O Hf O Hf Hf O Hf O Hf Hf O O Hf O O O Hf O O O O O O Hf O O Hf O O Hf O O Hf O Hf O Hf O Hf Hf Hf O Hf O Hf O O O Hf O O O O O O O O O Hf O O Hf Gd Gd O O V Gd O O O V O O Gd O O Gd O O O O Gd O", "tags": "1110001110011001101110100001111000000010001001111010111100111110101110002211112111212211122112112221222112211121111121111221221112121211221111121111111111111111111111", "positions_angstrom": [[5.533, 6.734, 9.971], [9.326, 10.176, 11.341], [0.918, 6.67, 11.296], [5.177, 0.056, 7.068], [10.236, 8.836, 7.454], [8.065, 0.122, 8.767], [3.172, 10.279, 15.338], [2.204, 10.223, 10.367], [6.547, 7.544, 10.988], [1.141, 4.42, 7.848], [4.697, 5.555, 5.888], [1.749, 2.252, 12.21], [8.836, 8.586, 13.562], [2.021, 5.082, 5.483], [1.091, 3.98, 6.281], [7.516, 8.676, 10.298], [4.82, 9.454, 12.442], [6.965, 6.523, 7.031], [8.801, 9.652, 9.881], [4.942, 5.215, 9.668], [1.114, 6.152, 9.767], [5.476, 10.496, 8.631], [8.364, 6.481, 9.508], [4.266, 1.364, 6.669], [8.49, 2.088, 7.038], [3.159, 6.142, 6.013], [2.283, 10.496, 5.698], [5.366, 0.895, 9.989], [2.385, 0.804, 12.525], [1.665, 2.366, 10.565], [5.495, 4.292, 10.861], [9.384, 10.019, 6.658], [2.674, 8.983, 6.211], [4.204, 9.258, 6.789], [2.622, 1.268, 6.681], [8.585, 3.684, 6.695], [8.774, 4.814, 7.875], [2.877, 6.382, 7.601], [2.498, 1.21, 9.793], [6.706, 0.15, 6.462], [2.934, 7.616, 5.33], [1.292, 8.655, 7.043], [3.249, 8.958, 12.601], [8.154, 0.487, 7.189], [1.854, 2.555, 6.103], [7.456, 6.437, 11.831], [3.339, 4.994, 9.605], [5.676, 8.112, 12.21], [6.563, 1.92, 10.446], [9.471, 7.399, 7.261], [6.939, 3.907, 14.299], [7.084, 4.106, 6.104], [8.128, 4.084, 10.859], [9.6, 9.877, 12.952], [5.118, 10.343, 11.162], [2.212, 8.174, 16.822], [10.009, 3.853, 5.848], [5.543, 4.683, 8.251], [5.322, 10.222, 13.754], [9.905, 6.063, 11.642], [8.536, 5.648, 10.884], [6.648, 3.132, 12.882], [1.904, 9.732, 11.915], [2.164, 1.002, 8.241], [6.714, 3.319, 11.274], [2.068, 5.464, 8.664], [9.115, 0.511, 14.005], [4.026, 1.768, 9.853], [6.414, 5.444, 14.385], [8.352, 6.4, 7.894], [6.032, 5.204, 6.778], [10.206, 9.215, 9.035], [9.35, 3.348, 23.026], [1.844, 10.209, 22.407], [9.917, 1.795, 21.079], [6.258, 10.492, 16.064], [4.592, 9.155, 17.38], [2.164, 3.526, 18.944], [3.287, 8.609, 22.856], [9.979, 6.571, 18.848], [6.383, 3.081, 15.574], [0.544, 7.182, 17.13], [9.928, 8.692, 24.67], [5.782, 3.682, 21.588], [1.875, 1.614, 24.332], [3.056, 1.572, 22.669], [8.892, 8.576, 19.187], [5.015, 5.729, 21.724], [5.913, 3.284, 17.486], [4.104, 3.391, 22.822], [8.661, 1.43, 22.821], [0.599, 0.054, 20.732], [0.06, 8.542, 20.483], [6.785, 4.765, 23.566], [5.881, 0.024, 21.751], [5.002, 3.785, 19.685], [9.741, 7.042, 22.785], [7.187, 7.756, 24.597], [5.912, 6.629, 23.645], [2.182, 10.216, 19.238], [9.855, 10.184, 22.531], [1.479, 3.564, 22.532], [1.956, 8.66, 24.486], [6.88, 1.961, 21.976], [7.676, 9.659, 18.018], [0.601, 6.935, 24.246], [1.698, 6.824, 22.547], [1.905, 1.73, 20.94], [6.014, 7.539, 20.593], [2.4, 5.119, 20.837], [1.867, 5.04, 24.555], [5.93, 0.01, 18.092], [9.831, 3.473, 18.988], [9.331, 1.396, 16.595], [9.008, 1.693, 18.455], [2.884, 8.135, 20.881], [8.694, 5.252, 22.787], [7.606, 4.493, 20.992], [0.797, 3.472, 20.528], [9.853, 8.682, 17.295], [1.029, 6.797, 20.595], [2.998, 5.185, 22.846], [0.487, 3.397, 24.226], [4.658, 6.922, 19.128], [8.357, 8.552, 23.192], [9.87, 1.432, 24.514], [3.226, 8.522, 18.75], [10.184, 5.184, 21.026], [7.548, 9.148, 20.886], [7.354, 10.346, 23.19], [3.609, 5.126, 19.067], [9.891, 5.223, 24.567], [9.759, 0.047, 19.225], [5.371, 8.4, 22.408], [7.388, 6.905, 22.169], [2.034, 6.687, 18.784], [3.916, 6.776, 23.907], [4.282, 0.033, 23.094], [3.206, 5.74, 14.738], [5.209, 9.543, 19.891], [8.546, 5.136, 19.34], [4.579, 1.498, 21.038], [7.526, 6.976, 19.373], [0.662, 10.282, 24.12], [8.574, 6.535, 14.182], [3.295, 1.668, 19.244], [7.448, 4.531, 17.843], [1.197, 8.225, 11.322], [2.174, 4.781, 13.822], [9.921, 2.484, 14.675], [4.499, 8.064, 14.999], [1.703, 6.051, 12.604], [7.533, 7.519, 15.795], [4.706, 9.756, 15.38], [8.561, 4.146, 14.382], [0.26, 6.904, 15.21], [5.624, 6.516, 16.062], [4.559, 4.812, 17.278], [4.703, 1.621, 17.662], [2.26, 7.992, 14.55], [2.766, 3.431, 12.863], [7.05, 1.802, 18.618], [0.73, 9.631, 13.177], [0.294, 2.468, 12.786], [8.344, 9.655, 15.782], [1.052, 4.142, 14.867]]}, "structure_after_r2SCAN": {"cell_angstrom": [10.5, 10.5, 30.0], "elements": "O O Si Si Si O O O Si O O Si O O Si O Si O Si Si O O O O O Si O Si O O O O Si O Si Si O O Si O O O O Si O O O O O O Si O O Si O O O O O O Si O Si O Si Si O O O Si Si O O O O O O O Hf O O Hf O Hf O Hf Hf O Hf O Hf Hf O O Hf O O O Hf O O O O O O Hf O O Hf O O Hf O O Hf O Hf O Hf O Hf Hf Hf O Hf O Hf O O O Hf O O O O O O O O O Hf O O Hf Gd Gd O O V Gd O O O V O O Gd O O Gd O O O O Gd O", "tags": "1110001110011001101110100001111000000010001001111010111100111110101110002211112111212211122112112221222112211121111121111221221112121211221111121111111111111111111111", "positions_angstrom": [[5.512, 6.723, 9.94], [9.276, 10.245, 11.311], [0.852, 6.662, 11.286], [5.177, 0.056, 7.068], [10.236, 8.836, 7.454], [8.065, 0.122, 8.767], [2.827, 10.329, 15.088], [2.046, 10.21, 10.332], [6.511, 7.54, 10.965], [1.141, 4.42, 7.848], [4.697, 5.555, 5.888], [1.64, 2.248, 12.183], [8.67, 8.642, 13.476], [2.021, 5.082, 5.483], [1.091, 3.98, 6.281], [7.5, 8.67, 10.3], [4.717, 9.393, 12.403], [6.965, 6.523, 7.031], [8.788, 9.653, 9.872], [4.925, 5.202, 9.662], [1.137, 6.189, 9.76], [5.476, 10.496, 8.631], [8.348, 6.477, 9.501], [4.266, 1.364, 6.669], [8.49, 2.088, 7.038], [3.159, 6.142, 6.013], [2.283, 10.496, 5.698], [5.308, 0.865, 9.996], [2.31, 0.807, 12.462], [1.55, 2.36, 10.538], [5.464, 4.277, 10.856], [9.384, 10.019, 6.658], [2.674, 8.983, 6.211], [4.204, 9.258, 6.789], [2.622, 1.268, 6.681], [8.585, 3.684, 6.695], [8.774, 4.814, 7.875], [2.877, 6.382, 7.601], [2.415, 1.201, 9.803], [6.706, 0.15, 6.462], [2.934, 7.616, 5.33], [1.292, 8.655, 7.043], [3.135, 8.933, 12.508], [8.154, 0.487, 7.189], [1.854, 2.555, 6.103], [7.428, 6.427, 11.792], [3.325, 4.961, 9.59], [5.595, 8.056, 12.184], [6.509, 1.889, 10.419], [9.471, 7.399, 7.261], [6.728, 3.886, 14.241], [7.084, 4.106, 6.104], [8.071, 4.053, 10.85], [9.476, 9.93, 12.925], [5.072, 10.279, 11.136], [1.819, 8.272, 16.714], [10.009, 3.853, 5.848], [5.543, 4.683, 8.251], [5.191, 10.131, 13.738], [9.881, 5.974, 11.598], [8.498, 5.608, 10.855], [6.578, 3.031, 12.85], [1.788, 9.744, 11.886], [2.164, 1.002, 8.241], [6.661, 3.276, 11.254], [2.068, 5.464, 8.664], [8.969, 0.563, 13.97], [3.952, 1.723, 9.914], [6.209, 5.422, 14.138], [8.352, 6.4, 7.894], [6.032, 5.204, 6.778], [10.206, 9.215, 9.035], [8.885, 3.415, 22.838], [1.379, 10.276, 22.219], [9.401, 1.866, 20.81], [5.885, 10.615, 16.012], [4.088, 9.408, 17.286], [1.733, 3.61, 18.797], [2.821, 8.676, 22.668], [9.567, 6.629, 18.693], [5.997, 3.192, 15.508], [0.174, 7.255, 17.017], [9.463, 8.76, 24.482], [5.352, 3.777, 21.466], [1.409, 1.681, 24.144], [2.59, 1.64, 22.481], [8.472, 8.608, 19.03], [4.552, 5.798, 21.551], [5.49, 3.351, 17.415], [3.638, 3.458, 22.634], [8.196, 1.497, 22.633], [0.133, 0.095, 20.557], [-0.367, 8.588, 20.34], [6.32, 4.832, 23.378], [5.406, 0.088, 21.599], [4.582, 3.849, 19.563], [9.276, 7.11, 22.597], [6.722, 7.823, 24.409], [5.447, 6.696, 23.457], [1.698, 10.246, 19.099], [9.39, 10.251, 22.342], [1.014, 3.632, 22.344], [1.49, 8.728, 24.298], [6.4, 2.033, 21.822], [7.198, 9.603, 17.898], [0.136, 7.002, 24.058], [1.233, 6.891, 22.359], [1.401, 1.801, 20.771], [5.585, 7.628, 20.427], [1.941, 5.19, 20.666], [1.402, 5.107, 24.367], [5.548, 0.106, 18.003], [9.414, 3.595, 18.823], [8.926, 1.476, 16.609], [8.586, 1.784, 18.46], [2.449, 8.2, 20.716], [8.229, 5.319, 22.599], [7.166, 4.551, 20.821], [0.36, 3.558, 20.35], [9.458, 8.732, 17.153], [0.58, 6.85, 20.422], [2.533, 5.252, 22.658], [0.021, 3.464, 24.038], [4.232, 7.012, 18.959], [7.892, 8.619, 23.004], [9.405, 1.499, 24.326], [2.807, 8.588, 18.614], [9.73, 5.259, 20.872], [7.118, 9.193, 20.75], [6.889, 10.413, 23.002], [3.205, 5.2, 18.944], [9.426, 5.29, 24.379], [9.278, 0.053, 19.087], [4.906, 8.467, 22.22], [6.92, 6.968, 22.004], [1.625, 6.745, 18.631], [3.451, 6.843, 23.719], [3.817, 0.1, 22.906], [3.186, 5.721, 14.708], [4.793, 9.606, 19.757], [8.116, 5.218, 19.183], [4.077, 1.524, 20.867], [7.113, 7.025, 19.259], [0.197, 10.349, 23.932], [8.342, 6.56, 14.091], [2.819, 1.698, 19.035], [6.998, 4.652, 17.698], [1.012, 8.23, 11.378], [2.138, 4.773, 13.781], [9.774, 2.52, 14.736], [4.163, 8.091, 15.021], [1.659, 6.089, 12.606], [7.17, 7.551, 15.612], [4.363, 9.801, 15.339], [8.34, 4.125, 14.454], [-0.026, 6.878, 15.124], [5.284, 6.378, 15.835], [4.11, 4.822, 17.19], [4.314, 1.708, 17.513], [1.956, 8.029, 14.446], [2.681, 3.426, 12.791], [6.629, 1.868, 18.55], [0.609, 9.698, 13.163], [0.212, 2.455, 12.819], [7.959, 9.712, 15.659], [0.969, 4.193, 14.816]]}, "run_times": ["melt and quench of 2 cells with the learned potential PET-MAD, 64 runs (166 atoms): 2,123 to 7,068 s each on 4 vCPUs (AMD EPYC, Intel Xeon).", "r²SCAN relaxation in VASP, 128 runs (166 atoms): 1,186 to 7,533 s each on 16 vCPUs (AMD EPYC, Intel Xeon).", "HSE06 single point in VASP, 4 runs (166 atoms): 1,596 to 2,105 s each on 16 vCPUs (AMD EPYC)."]}